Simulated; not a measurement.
{"formula": "Zr6PdPt", "space_group": "I4/mmm", "property": "Bader charges", "method": {"name": "r²SCAN, with Bader's analysis of the density", "program": "our DFT code", "known_error": "In our tests on over 100 crystals, our DFT code's and VASP's mean charges of an element differed by 0.01 e in the median, and by about 0.3 e at most, in perchlorates, where our DFT code's match a calculation with all the electrons."}, "notes": ["Sites are numbered by element in the order of the structure's list, and are given only where an element's atoms differ by 0.05 e or more.", "A Bader charge is not an oxidation state: in a salt it's usually smaller, and in an alloy it also counts how the atoms share the space.", "Our own script averages the atoms' charges, and gives any maximum of the density on a bond between two like atoms of a non-metal or metalloid to those atoms.", "Electrons between the atoms, as in an electride, count as an atom's unless the density has a maximum there.", "The values leave out spin–orbit coupling."], "structure": {"cell": {"a": 4.712, "c": 14.899}, "sites": [["Zr", "4e", 0, 0, 0.2502], ["Zr", "8g", 0, 0.5, 0.1122], ["Pd", "2a", 0, 0, 0], ["Pt", "2b", 0, 0, 0.5]], "relaxed_in": "r²SCAN", "starting_structure": "a calculated one from the Alexandria database"}, "values": {"mean_charges_e": {"Zr": 0.57, "Pd": -1.42, "Pt": -1.98}, "charges_of_unlike_sites_e": {"Zr1": 0.28, "Zr2": 0.71}, "mean_basin_volumes_Å3": {"Zr": 19.5, "Pd": 22.5, "Pt": 26.1}}, "ground_state": {"method": "r²SCAN", "program": "our DFT code", "energy_above_hull_meV_per_atom": 35, "magnetic_order": "none"}, "run_times": {"this_property": ["Our DFT code, r²SCAN single point with Bader charges (8 atoms, 512 k-points): 21 s on 4 vCPUs (AMD EPYC)."]}}